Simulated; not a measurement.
{"formula": "In4AsP3", "space_group": "Amm2", "property": "effective masses", "method": {"name": "r²SCAN+rVV10 without spin–orbit coupling or phonons, as the bare bands' conductivity masses, averaged over each edge's carriers at 300 K", "program": "The DFT code and BoltzTraP2 26.3.1", "known_error": "In our tests against HSE06 with spin–orbit coupling, r²SCAN's mean masses were 8% off for the electrons of 12 semiconductors and 13% off for the holes of nine, which were mostly too light."}, "notes": ["A carrier's mass is the harmonic mean over directions.", "The distance to the next band is the least at one k-point, among the states within 0.1 eV of the edge.", "Spin–orbit coupling on its heavy atoms can change the masses markedly."], "caution": "The crystal's structure or ground state is in some doubt; see the notes after the results.", "structure": {"cell": {"a": 4.196, "b": 8.392, "c": 11.87}, "sites": [["In", "2a", 0, 0, 0], ["In", "2a", 0, 0, 0.4954], ["In", "4e", 0.5, 0.2456, 0.2437], ["As", "2b", 0.5, 0, 0.8704], ["P", "2b", 0.5, 0, 0.371], ["P", "4d", 0, 0.2493, 0.6208]], "relaxed_in": "r²SCAN+rVV10", "starting_structure": "a calculated one from the Materials Project"}, "values": {"electron_mass_mₑ": 0.068, "electron_masses_by_direction_mₑ": {"along a": 0.067, "along c": 0.068, "along b": 0.068}, "electron_density_of_states_mass_mₑ": 0.062, "effective_density_of_conduction_states_at_300_K_per_cm3": 3.9e+17, "conduction_bottom_at": "Γ", "distance_to_the_next_conduction_band_eV": 0.76, "hole_mass_mₑ": 0.45, "hole_masses_by_direction_mₑ": {"along a": 0.32, "along c": 0.48, "along b": 0.72}, "hole_density_of_states_mass_mₑ": 0.9, "effective_density_of_valence_states_at_300_K_per_cm3": 2.1e+19, "valence_top_at": "Γ", "distance_to_the_next_valence_band_eV": 0.0}, "ground_state": {"method": "r²SCAN+rVV10", "program": "dft", "energy_above_hull_meV_per_atom": 4, "magnetic_order": "none"}, "notes_on_the_results": {"notes": ["The remaining notes are on the crystal's structure and ground state.", "At its size, the gap in r²SCAN+rVV10 is typically 20 to 40% too narrow, by our tests, and can be under half the real one."]}, "run_times": {"this_property": ["r²SCAN+rVV10 single point with band energies (8 atoms, 120 k-points, bands at 54 k-points): 15 s on 4 vCPUs (AMD EPYC).", "r²SCAN+rVV10 single point with band energies, 5 runs (8 atoms, 120 k-points): from 14 s (bands at 173 k-points) to 20 s (bands at 320 k-points) on 16 vCPUs, summing to 86 s.", "BoltzTraP2, band interpolation and Boltzmann transport (8 atoms, 4 bands, 715 irreducible k-points): 21 s on 4 vCPUs (AMD EPYC).", "Together these used 25 vCPU-minutes."]}}